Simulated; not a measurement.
{"property": "hyperfine couplings of a paramagnetic defect, as ESR and ENDOR would see them", "host": "diamond", "formula": "C", "defect": "N on a site of C next to Sn on a site of C", "symbol": "N_C–Sn_C", "charge": 0, "spin_S": "1/2", "method": "Every coupling is calculated by DFT, and not measured, in the plane-wave PAW program VASP 6.6.1 (a patched build), with the tensors as in Szász, Hornos, Marsman and Gali (Phys. Rev. B 88, 075202). Each is under its method's name: the screened hybrid HSE06; DD-PBE0, an unscreened hybrid with a share of 1/ε∞ = 0.173 of exact exchange (with ε∞ from r²SCAN in our DFT code); the meta-GGA r²SCAN; or the GGA PBEsol. With less exact exchange a trapped carrier tends to spread further. The cell has 216 sites, on r²SCAN's lattice from our DFT code, with the Γ point alone, a cutoff of 400 eV and the PAW files C, N and Sn_d_GW. The starting structure and the spin came from an earlier search over sites, shapes and spins, in r²SCAN and HSE06 in our DFT code. HSE06 relaxed it at that spin, aiming at forces under 0.05 eV/Å. Each method was then made self-consistent at that one structure and spin, from HSE06's orbitals. The contact term includes VASP's perturbative term for the core's polarisation at C and N, which VASP finds with a GGA's potential in every method. It leaves out the frozen core's polarisation at Sn. The calculation is scalar-relativistic, with no spin–orbit coupling, and so has no g shift and no orbital term. It has no vibrations either. Nuclear spins, moments and abundances are from EasySpin's table, after Stone (IAEA INDC(NDS)-0658 and 0650).", "lab_check": "For nuclei other than transition-metal guests' own, the method passed its check against 73 measured couplings of 45 centres: HSE06's median error in a coupling's size was 7%, with 65 within 30%. DD-PBE0's was 7%, r²SCAN's 10% and PBEsol's 19%. HSE06's median error in 16 measured quadrupole couplings' sizes was 8%, and 58 of 71 centres had the point group of their source's model. Signs weren't checked, and many of the measured values were read from abstracts or from others' tables. Another 8 measured centres have no finished calculation.", "known_error": "In tests in HSE06 on a few centres, the largest coupling of the atom with the most spin changed by up to 7% in a cell twice as large (5 centres, in SiC, AlN, Si₃N₄ and HfO₂), by up to 3% with a higher cutoff and finer grids (9 centres), and by under 1% when relaxed further (10). In the first two of those tests, weaker couplings changed by up to 11% and 6%. All of those were at the Γ point. For five more centres in smaller cells of InGaZnO₄, In₂O₃ and ZnO, three of them at a mean-value point, the higher cutoff and finer grids changed none by over 4%. In narrower gaps the spin reaches further, and the errors are larger: for Se⁺ in Si, in PBEsol, 512 sites on a mesh changed the nearest Si's coupling by about 20%, and a weaker one by over a factor of two. Each PAW file was tested on a few small radicals or free ions, against all-electron X2C in PySCF in the same functional, with the coupling's operator by our own code. Each isotope below has VASP's error in a for the worst test with s-like spin, and for the worst with pure p or d spin, whose a comes from polarisation alone, where there was such a test. Those errors are percentages of the all-electron HSE06 value, and a positive one lies on the side away from zero. With p or d spin, much of r²SCAN's and PBEsol's difference from HSE06 in a is this error in the core's treatment, so b and the atoms' spins compare the functionals more fairly. The field gradients weren't tested in that way. Quadrupole couplings of B, Zn, Ga, Ge and In may be somewhat off. Searching 61 defects again, with three times the random moves, found a lower state at 7 of their 183 stable charges (4%).", "definitions": "Couplings are for H = S·A·I, with the state's whole spin S, and include the sign of the isotope's magnetic moment. The isotropic part a is the contact term. The axial part b is half of the dipolar principal value of largest size, so an axial tensor has a + 2b along its axis and a − b across it. At g = 2, 28.0 MHz splits a line by 1 mT. Vzz is the electric field gradient's principal value of largest size, and η is |Vxx − Vyy|/|Vzz|. In the methods other than HSE06, b and Vzz are from the principal values whose axes lie nearest to HSE06's. An atom's spin is the net spin, in electrons, of all the space that is nearer to it than to any other atom, so a vacancy's is shared among its neighbours. The parts by angular momentum are those within its PAW sphere, which misses much of a diffuse orbital and can take in some of a neighbour's. Places are in Å from the defect's middle. They and the axes are in the Cartesian frame of the primitive cell below. A small v is a vacancy.", "structure_in_HSE06": {"in_words": "One Sn lies on a 4-fold site of C, with 1 N at 1.85 Å and 3 C at 1.88 to 1.92 Å. One N lies 0.47 Å from a 4-fold site of C, with 2 C at 1.41 Å and 1 Sn at 1.85 Å. Those two atoms are 1.85 Å apart.", "atoms_as_element_x_y_z_spin": ["Sn 0.46 -0.66 0.46 0.00", "N -0.46 0.66 -0.46 0.19", "C -1.27 1.26 0.53 0.01", "C 0.53 1.26 -1.27 0.01", "C -0.57 -1.75 1.60 0.00", "C 1.60 -1.75 -0.57 0.00", "C 1.58 0.40 1.59 0.00", "C -1.39 -0.86 -1.38 0.56"]}, "spin_on_all_atoms_by_element": {"HSE06": {"C": 0.8, "N": 0.19, "Sn": 0.01}, "DD-PBE0": {"C": 0.8, "N": 0.19, "Sn": 0.01}, "r²SCAN": {"C": 0.81, "N": 0.18, "Sn": 0.0}, "PBEsol": {"C": 0.8, "N": 0.19, "Sn": 0.01}}, "isotopes": {"¹⁴N": {"I": "1", "γ/2π_MHz/T": 3.078, "Q_barn": 0.02044, "natural_abundance_percent": 99.632, "tests_on_radicals": {"with s-like spin": {"all_electron_a_in_HSE06_MHz": 127, "VASP's_error_percent": {"HSE06": 2, "r²SCAN": 13, "PBEsol": 5}}, "with pure p spin": {"all_electron_a_in_HSE06_MHz": 26.2, "VASP's_error_percent": {"HSE06": 6, "r²SCAN": 67, "PBEsol": 22}}, "VASP's_error_in_b_in_HSE06_percent": 3}}, "¹¹⁹Sn": {"I": "1/2", "γ/2π_MHz/T": -15.966, "natural_abundance_percent": 8.59, "tests_on_radicals": {"with s-like spin": {"all_electron_a_in_HSE06_MHz": -4108, "VASP's_error_percent": {"HSE06": -2, "r²SCAN": -3, "PBEsol": 4}}, "with pure p spin": {"all_electron_a_in_HSE06_MHz": -1134, "VASP's_error_percent": {"HSE06": -9, "r²SCAN": -22, "PBEsol": 8}}, "VASP's_error_in_b_in_HSE06_percent": 0}}, "¹³C": {"I": "1/2", "γ/2π_MHz/T": 10.708, "natural_abundance_percent": 1.07, "tests_on_radicals": {"with s-like spin": {"all_electron_a_in_HSE06_MHz": 288, "VASP's_error_percent": {"HSE06": 1, "r²SCAN": 9, "PBEsol": 5}}, "with pure p spin": {"all_electron_a_in_HSE06_MHz": 83.2, "VASP's_error_percent": {"HSE06": 5, "r²SCAN": 40, "PBEsol": 19}}, "VASP's_error_in_b_in_HSE06_percent": 3}}}, "about_the_shells": "No symmetry was imposed on the runs. The approximate point group has those of the crystal's operations that keep the nearby atoms within 0.07 Å (0.2 Å in a flexible network, if its bonds match), and the main spins and their couplings within 15%, in HSE06 or on a mesh if one was run. Spins and tensors are averaged over it, since the supercell and its k-point often have less symmetry than the defect. Where they split like nuclei by more than that, the group found is too low. A shell is the nuclei of one element that lie about as far from the defect's middle and whose principal values match within about 5% of the largest, by symmetry or by chance. Its values are their mean, and its place, neighbours and axis are those of one of them. Only the defect's own atoms, those with the most spin and the most strongly coupled are given, and none that lies nearly as close to the defect's image in the next cell. The values are for one frozen structure, whose spin can be gathered on fewer atoms than ESR finds. A real centre that hops or tunnels between like distortions shows their average, and one on another of the host's sites may differ.", "approximate_point_group": "Cs", "shells": [{"nucleus": "¹⁴N", "count": 1, "role": "the defect's own", "place_Å": "-0.46 0.66 -0.46", "from_the_nearest_atom_with_the_most_spin_Å": 2.01, "neighbours": "2 C at 1.41 Å and 1 Sn at 1.85 Å", "spin_on_each_atom": {"HSE06": 0.194, "DD-PBE0": 0.193, "r²SCAN": 0.185, "PBEsol": 0.191}, "spin_in_its_sphere_in_HSE06": {"s": 0.041, "p": 0.127}, "isotropic_a_MHz": {"HSE06": 130, "DD-PBE0": 128, "r²SCAN": 129, "PBEsol": 123}, "core's_part_of_a_in_HSE06_MHz": -7.92, "axial_b_MHz": {"HSE06": 10.2, "DD-PBE0": 10.1, "r²SCAN": 9.78, "PBEsol": 9.54}, "principal_values_in_HSE06_MHz": [150, 120, 119], "axis_of_b_in_HSE06": "0.42 0.80 0.42", "quadrupole_coupling_eQVzz/h_MHz": {"HSE06": 3.99, "DD-PBE0": 3.96, "r²SCAN": 4.09, "PBEsol": 3.68}, "η_in_HSE06": 0.85}, {"nucleus": "¹¹⁹Sn", "count": 1, "role": "the defect's own", "place_Å": "0.46 -0.66 0.46", "from_the_nearest_atom_with_the_most_spin_Å": 2.61, "neighbours": "1 N at 1.85 Å and 3 C at 1.88 to 1.92 Å", "spin_on_each_atom": {"HSE06": 0.005, "DD-PBE0": 0.006, "r²SCAN": 0.004, "PBEsol": 0.008}, "spin_in_its_sphere_in_HSE06": {"s": -0.002, "p": -0.006, "d": 0.007, "f": 0.007}, "isotropic_a_MHz": {"HSE06": 79.5, "DD-PBE0": 73.5, "r²SCAN": 88.3, "PBEsol": 59.6}, "axial_b_MHz": {"HSE06": 7.82, "DD-PBE0": 6.94, "r²SCAN": 7.64, "PBEsol": 5.26}, "principal_values_in_HSE06_MHz": [95.2, 77.5, 65.9], "axis_of_b_in_HSE06": "-0.55 0.63 -0.55"}, {"nucleus": "¹³C", "count": 1, "role": "the one with the most spin in HSE06", "place_Å": "-1.39 -0.86 -1.38", "neighbours": "3 C at 1.49 to 1.50 Å", "spin_on_each_atom": {"HSE06": 0.562, "DD-PBE0": 0.546, "r²SCAN": 0.562, "PBEsol": 0.487}, "spin_in_its_sphere_in_HSE06": {"s": 0.036, "p": 0.361}, "isotropic_a_MHz": {"HSE06": 175, "DD-PBE0": 162, "r²SCAN": 211, "PBEsol": 126}, "core's_part_of_a_in_HSE06_MHz": -79.5, "axial_b_MHz": {"HSE06": 66.4, "DD-PBE0": 65.0, "r²SCAN": 68.9, "PBEsol": 57.8}, "principal_values_in_HSE06_MHz": [308, 109, 108], "axis_of_b_in_HSE06": "0.56 0.60 0.56"}, {"nucleus": "¹³C", "count": 2, "place_Å": "-3.06 -2.49 -1.25", "from_the_nearest_atom_with_the_most_spin_Å": 2.34, "neighbours": "4 C at 1.53 to 1.55 Å", "spin_on_each_atom": {"HSE06": 0.034, "DD-PBE0": 0.034, "r²SCAN": 0.034, "PBEsol": 0.033}, "spin_in_its_sphere_in_HSE06": {"s": 0.006, "p": 0.017}, "isotropic_a_MHz": {"HSE06": 41.2, "DD-PBE0": 40.5, "r²SCAN": 43.9, "PBEsol": 38.7}, "core's_part_of_a_in_HSE06_MHz": -2.76, "axial_b_MHz": {"HSE06": 3.66, "DD-PBE0": 3.61, "r²SCAN": 3.75, "PBEsol": 3.36}, "principal_values_in_HSE06_MHz": [48.5, 37.7, 37.4], "axis_of_b_in_HSE06": "0.58 0.59 0.57"}, {"nucleus": "¹³C", "count": 2, "place_Å": "-0.37 -1.61 -2.17", "from_the_nearest_atom_with_the_most_spin_Å": 1.49, "neighbours": "4 C at 1.49 to 1.56 Å", "spin_on_each_atom": {"HSE06": 0.0, "DD-PBE0": 0.002, "r²SCAN": -0.003, "PBEsol": 0.008}, "spin_in_its_sphere_in_HSE06": {"s": -0.004, "p": -0.015}, "isotropic_a_MHz": {"HSE06": -25.5, "DD-PBE0": -23.5, "r²SCAN": -26.2, "PBEsol": -17.9}, "core's_part_of_a_in_HSE06_MHz": 2.86, "axial_b_MHz": {"HSE06": 1.19, "DD-PBE0": 1.24, "r²SCAN": 1.16, "PBEsol": 1.31}, "principal_values_in_HSE06_MHz": [-27.2, -26.2, -23.2], "axis_of_b_in_HSE06": "0.60 -0.55 -0.58"}, {"nucleus": "¹³C", "count": 1, "place_Å": "-3.05 -0.68 -3.04", "from_the_nearest_atom_with_the_most_spin_Å": 2.35, "neighbours": "4 C at 1.53 to 1.55 Å", "spin_on_each_atom": {"HSE06": 0.013, "DD-PBE0": 0.013, "r²SCAN": 0.013, "PBEsol": 0.013}, "spin_in_its_sphere_in_HSE06": {"s": 0.002, "p": 0.005}, "isotropic_a_MHz": {"HSE06": 14.6, "DD-PBE0": 14.3, "r²SCAN": 16.0, "PBEsol": 13.8}, "core's_part_of_a_in_HSE06_MHz": -0.81, "axial_b_MHz": {"HSE06": 1.49, "DD-PBE0": 1.46, "r²SCAN": 1.5, "PBEsol": 1.3}, "principal_values_in_HSE06_MHz": [17.5, 13.4, 12.7], "axis_of_b_in_HSE06": "0.65 0.39 0.65"}, {"nucleus": "¹³C", "count": 2, "place_Å": "-0.36 -3.36 -3.94", "from_the_nearest_atom_with_the_most_spin_Å": 3.72, "neighbours": "4 C at 1.53 to 1.54 Å", "spin_on_each_atom": {"HSE06": 0.01, "DD-PBE0": 0.01, "r²SCAN": 0.011, "PBEsol": 0.011}, "spin_in_its_sphere_in_HSE06": {"s": 0.002, "p": 0.005}, "isotropic_a_MHz": {"HSE06": 13.2, "DD-PBE0": 13.5, "r²SCAN": 14.9, "PBEsol": 15.0}, "core's_part_of_a_in_HSE06_MHz": -0.78, "axial_b_MHz": {"HSE06": 1.25, "DD-PBE0": 1.25, "r²SCAN": 1.33, "PBEsol": 1.21}, "principal_values_in_HSE06_MHz": [15.8, 12.1, 11.9], "axis_of_b_in_HSE06": "-0.55 0.60 0.59"}, {"nucleus": "¹³C", "count": 2, "place_Å": "-3.03 -0.68 0.52", "from_the_nearest_atom_with_the_most_spin_Å": 2.52, "neighbours": "4 C at 1.54 to 1.55 Å", "spin_on_each_atom": {"HSE06": 0.009, "DD-PBE0": 0.009, "r²SCAN": 0.009, "PBEsol": 0.009}, "spin_in_its_sphere_in_HSE06": {"s": 0.002, "p": 0.005}, "isotropic_a_MHz": {"HSE06": 12.5, "DD-PBE0": 12.3, "r²SCAN": 13.5, "PBEsol": 11.7}, "core's_part_of_a_in_HSE06_MHz": -0.7, "axial_b_MHz": {"HSE06": 1.24, "DD-PBE0": 1.22, "r²SCAN": 1.28, "PBEsol": 1.13}, "principal_values_in_HSE06_MHz": [15.0, 11.5, 11.0], "axis_of_b_in_HSE06": "0.81 -0.28 -0.51"}], "agreement_between_methods": {"about": "Each is against HSE06. The overlap is 1 − Σ|s − s′|/Σ(|s| + |s′|) over all atoms, and is 1 where their spins are the same. The counts and the mean are over the shells above that have a principal value of 5 MHz or more in HSE06, and the mean is of the changes' sizes, in the principal value whose axis lies nearest to that of HSE06's largest.", "DD-PBE0": {"overlap_of_the_atoms'_spins": 0.98, "shells_with_the_same_sign_of_a": "8 of 8", "same_strongest_shell": true, "mean_change_in_the_largest_principal_value_percent": 3}, "r²SCAN": {"overlap_of_the_atoms'_spins": 0.98, "shells_with_the_same_sign_of_a": "8 of 8", "same_strongest_shell": true, "mean_change_in_the_largest_principal_value_percent": 7}, "PBEsol": {"overlap_of_the_atoms'_spins": 0.92, "shells_with_the_same_sign_of_a": "8 of 8", "same_strongest_shell": true, "mean_change_in_the_largest_principal_value_percent": 14}}, "host_crystal": {"space_group": "Fd-3m", "primitive_cell_Å": ["0.0000 1.7799 -1.7799", "-1.7799 -1.7799 0.0000", "0.0000 1.7799 1.7799"], "supercell_matrix": [[-3, 0, 3], [-3, 0, -3], [-3, -6, -3]], "nearest_image_Å": 10.7}, "run_times": ["a rough start in PBEsol or PBEsol+U, an HSE06 relaxation, and the couplings in HSE06 and then in the three other methods, in VASP (216 atoms): 2,904 s on 16 vCPUs (Intel Xeon)."]}